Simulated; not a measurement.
{"formula": "Pd3RhTe8", "space_group": "C2/m", "property": "relaxed structure and formation energy", "method": {"name": "r²SCAN+rVV10", "program": "dft", "known_error": "On layered crystals in our tests, it missed measured formation enthalpies by 0.08 eV per atom and volumes by 1.9% on average. Its competing phases and elements may have used any of our builds. Put on one zero, their energies agreed within 0.13 meV per atom in nine of ten, but about one magnetic run in fifty ended in another state."}, "notes": ["A learned potential took the relaxation's first steps, and DFT finished it. No distortion of lower symmetry was looked for, except any that an order of spins or orbitals brings, so the crystal may be unstable against one.", "The values with spin–orbit coupling rest on a further run, with no atom moved. All the others leave it out.", "The hull is built from a list of measured and predicted phases of these elements, in the same method. Most of those were relaxed by a learned potential and then loosely by DFT, which in a few left the potential's cell as it was.", "In our tests the cohesive energies of 22 transition metals missed by 0.4 eV per atom on average, and a compound carries its elements' errors in proportion.", "The states at the Fermi level are averaged over about 0.1 eV.", "A label such as Pd1 counts that element's sites, in the structure's order.", "The formation energy is relative to fcc Pd (ferromagnetic in r²SCAN+rVV10, unlike the real metal; the moments lower that metal by about 10 meV per Pd atom), fcc Rh and trigonal Te.", "Our list of phases has no other structure of this formula, so none was compared."], "structure": {"cell": {"a": 10.423, "b": 8.062, "c": 8.729, "beta": 126.95}, "sites": [["Pd", "2a", 0, 0, 0], ["Pd", "4f", 0.25, 0.25, 0.5], ["Rh", "2b", 0, 0.5, 0], ["Te", "4i", 0.2081, 0, 0.6707], ["Te", "4i", 0.2973, 0, 0.3338], ["Te", "8j", 0.0514, 0.2553, 0.8399]], "relaxed_in": "r²SCAN+rVV10", "before_relaxation": {"source": "a calculated one from the Alexandria database", "space_group": "C2/m", "cell": {"a": 10.466, "b": 8.151, "c": 8.788, "beta": 126.48}, "sites": [["Pd", "2a", 0, 0, 0], ["Pd", "4f", 0.25, 0.25, 0.5], ["Rh", "2b", 0, 0.5, 0], ["Te", "4i", 0.2098, 0, 0.6732], ["Te", "4i", 0.2957, 0, 0.3321], ["Te", "8j", 0.0502, 0.2555, 0.8386]]}}, "values": {"formation_energy_eV_per_atom": -0.383, "energy_above_hull_meV_per_atom": 1, "cohesive_energy_eV_per_atom": 3.65, "band_gap_eV": 0.0, "states_at_fermi_level_per_eV_per_atom": 0.33, "unenhanced_sommerfeld_coefficient_mJ_per_K2_per_mol_of_atoms": 0.77, "density_g_per_cm3": 8.18, "volume_Å3_per_atom": 24.42, "magnetic_order": "none", "formation_energy_with_spin_orbit_eV_per_atom": -0.378, "band_gap_with_spin_orbit_eV": 0.0, "states_at_fermi_level_with_spin_orbit_per_eV_per_atom": 0.34, "dimensions_of_bonding": 2, "is_polar": false, "nearest_neighbours_Å": {"Rh–Te": 2.65, "Pd–Te": 2.69}, "neighbours": {"Pd1": "6 Te (2 at 2.69 and 4 at 2.72 Å) [PdTe₆ octahedron, angles 81 to 99°]", "Pd2": "6 Te (2 at 2.69, 2 at 2.70 and 2 at 2.73 Å) [PdTe₆ octahedron, angles 81 to 99°]", "Rh": "6 Te at 2.65 Å [RhTe₆ octahedron, angles 84 to 96°]", "Te1": "1 Rh at 2.65 Å and 2 Pd at 2.69 Å", "Te2": "3 Pd (1 at 2.69 and 2 at 2.70 Å)", "Te3": "1 Rh at 2.65 Å and 2 Pd at 2.72 and 2.73 Å"}, "lowest_mixture_of_other_formulas": [{"formula": "Pd2RhTe6", "space_group": "P-31m", "share_of_atoms": 0.75, "formation_energy_eV_per_atom": -0.396, "structure_is_by_analogy": true}, {"formula": "PdTe2", "space_group": "P-3m1", "share_of_atoms": 0.25, "formation_energy_eV_per_atom": -0.349, "structure_is_from": "the Materials Project"}], "energy_above_that_mixture_meV_per_atom": 1}, "notes_on_the_results": {"notes": ["Through its 6 Te, each Pd shares edges with 4 Pd and 2 Rh. Through its 6 Te, Rh shares edges with 6 Pd.", "The strongest bonds, judged by their lengths, form layers, and the shortest contact between those is Te–Te at 3.32 Å.", "The relaxed crystal is itself among the listed phases, one from Alexandria.", "No lower state came from starting with parallel or opposed spins."]}, "run_times": {"relaxation_and_ground_state": ["The learned potential PET-MAD, first guess at the structure, which DFT may not use (12 atoms): 15 s on 4 vCPUs (Intel Xeon).", "r²SCAN+rVV10 single point (12 atoms, 36 k-points, spin-polarised): 27 s on 4 vCPUs (AMD EPYC).", "r²SCAN+rVV10 single point, 9 runs (light settings): from 8 s (12 atoms, 128 k-points) to 48 s (24 atoms, 64 k-points, spin-polarised) on 16 vCPUs (AMD EPYC), summing to 3.0 min.", "r²SCAN+rVV10 relaxation, 2 runs (12 atoms): 18 s (144 k-points, 8 steps) and 19 s (288 k-points, 4 steps) on 16 vCPUs (AMD EPYC).", "r²SCAN+rVV10 single point with band energies (12 atoms, 160 k-points, bands at 221 k-points): 22 s on 16 vCPUs (AMD EPYC).", "r²SCAN+rVV10 single point with density of states (12 atoms, 75 k-points, 600-point k-mesh for the density of states): 18 s on 16 vCPUs (AMD EPYC).", "r²SCAN+rVV10+SOC single point with density of states (12 atoms, 75 k-points, 600-point k-mesh for the density of states): 59 s on 16 vCPUs (AMD EPYC).", "Together these used 87 vCPU-minutes."]}}